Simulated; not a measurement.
{"formula": "Rb5PSe4F2", "space_group": "Amm2", "property": "band gap", "method": {"name": "HSE06, without phonons or spin–orbit coupling, but for the values that name the coupling", "program": "dft", "known_error": "In our tests on 150 semiconductors to which it gave 1 to 4 eV, HSE06 missed the measured gap by 0.3 eV on average, and was up to about 1 eV too narrow in ionic ones."}, "notes": ["Coordinates of k are in the reciprocal axes of the conventional cell."], "values": {"band_gap_eV": 2.71, "gap_type": "direct", "valence_top_at": "zone-boundary point k = (0, 1, 0)", "conduction_bottom_at": "zone-boundary point k = (0, 1, 0)", "least_direct_gap_eV": 2.71, "band_gap_with_spin_orbit_eV": 2.69}, "structure": {"cell": {"a": 8.61, "b": 12.197, "c": 7.489}, "sites": [["Rb", "2a", 0, 0, 0], ["Rb", "8f", 0.2197, 0.2082, 0.3689], ["P", "2b", 0.5, 0, 0.8724], ["Se", "4c", 0.2901, 0, 0.7003], ["Se", "4e", 0.5, 0.1435, 0.0509], ["F", "4d", 0, 0.2085, 0.1058]], "relaxed_in": "r²SCAN+rVV10", "starting_structure": "a calculated one from the Alexandria database"}, "ground_state": {"method": "r²SCAN+rVV10", "program": "dft", "energy_above_hull_meV_per_atom": 84, "band_gap_eV": 1.99, "magnetic_order": "none"}, "notes_on_the_results": {"notes": ["The valence bands are as high at the zone-boundary point k = (0.5, 1, 0), to within 0.01 eV.", "The gap with spin–orbit coupling is HSE06's, less the 0.02 eV that the coupling takes from the gap in r²SCAN on this structure."]}, "run_times": {"this_property": ["HSE06 single point with band energies (12 atoms, 36 k-points, bands at 3 k-points): 32 s on 16 vCPUs (Intel Xeon).", "r²SCAN single point, 2 runs (12 atoms): 16 s (36 k-points) and 37 s (90 k-points) on 4 vCPUs (Intel Xeon).", "r²SCAN single point with band energies (12 atoms, 36 k-points, bands at 45 k-points): 16 s on 16 vCPUs (Intel Xeon).", "r²SCAN single point with band energies (12 atoms, 36 k-points, bands at 8 k-points): 28 s on 4 vCPUs (Intel Xeon).", "r²SCAN+SOC single point with band energies (12 atoms, 36 k-points, with a search for the band edges over many further k-points): 69 s on 16 vCPUs (Intel Xeon).", "Together these used 37 vCPU-minutes.", "Of these, the runs added for a study of the band edges with spin–orbit coupling (methods run: r²SCAN, r²SCAN+SOC) used 28 vCPU-minutes.", "A calculation may also rest on runs that weren't added for it."]}}